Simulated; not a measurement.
{"formula": "C3H10Cd2N2Se2", "space_group": "Cmc2_1", "property": "relaxed structure and formation energy", "method": {"name": "r²SCAN+rVV10", "program": "dft", "known_error": "On molecular and organic crystals with hydrogen in our tests, none with a Hubbard U, it put 14 formation energies 0.1 eV per atom below their measured enthalpies, and made volumes 5% too small, on average. Its competing phases and elements may have used any of our builds. Put on one zero, their energies agreed within 0.13 meV per atom in nine of ten, but about one magnetic run in fifty ended in another state."}, "notes": ["The hull is built from a list of measured and predicted phases of these elements, in the same method. Most of those were relaxed by a learned potential and then loosely by DFT, which in a few left the potential's cell as it was.", "The formation energy leaves out zero-point energy, which matters with so much hydrogen, and in our tests those of compounds rich in N–H bonds lay 0.06 to 0.19 eV per atom below their measured enthalpies.", "An organic compound can lie far above the hull and still keep, since its bonds change only over high barriers.", "The groups are judged by their atoms' distances, and leave out bonds to metals.", "A label such as H1 counts that element's sites, in the structure's order.", "Our list of phases has no other structure of this formula, so none was compared.", "The gap in r²SCAN+rVV10 is typically 20 to 30% too narrow, by our tests."], "values": {"formation_energy_eV_per_atom": -0.32, "energy_above_hull_meV_per_atom": 54, "cohesive_energy_eV_per_atom": 3.7, "band_gap_eV": 2.77, "gap_is_direct": true, "least_direct_gap_eV": 2.77, "density_g_per_cm3": 3.19, "volume_Å3_per_atom": 12.52, "magnetic_order": "none", "covalent_groups_of_non_metals_per_formula_unit": {"C3H10N2": 1}, "dimensions_of_bonding": 3, "is_polar": true, "nearest_neighbours_Å": {"N–H": 1.02, "H–C": 1.1, "N–Cd": 2.34, "H–Se": 2.53}, "neighbours": {"N": "2 H at 1.02 Å (107° apart), 1 C at 1.47 Å and 1 Cd at 2.34 Å (C–N–Cd 111°)", "H1, H2, H3 and H4": "1 C at 1.10 Å", "H5 and H6": "1 N at 1.02 Å, facing 1 Se at 2.53 to 2.55 Å (N–H···Se 158 to 160°)", "Cd": "1 N at 2.34 Å and 3 Se (1 at 2.61, 1 at 2.64 and 1 at 2.65 Å) [CdNSe₃ tetrahedron, angles 97 to 117°]", "C1": "2 H at 1.10 Å (107° apart) and 2 C at 1.52 Å (C–C–C 110°)", "C2": "2 H at 1.10 Å (106° apart), 1 N at 1.47 Å and 1 C at 1.52 Å (N–C–C 115°)", "Se": "2 H at 2.53 and 2.55 Å (bonded to other atoms) and 3 Cd (1 at 2.61, 1 at 2.64 and 1 at 2.65 Å)"}, "shortest_distances_of_other_pairs_Å": {"Cd–Cd": 3.8}, "lowest_mixture_of_other_formulas": [{"formula": "NH3", "space_group": "P2_13", "share_of_atoms": 0.421, "formation_energy_eV_per_atom": -0.365, "structure_is_from": "the Materials Project"}, {"formula": "CH4", "space_group": "I-43m", "share_of_atoms": 0.263, "formation_energy_eV_per_atom": -0.258, "structure_is_from": "the Materials Project"}, {"formula": "CdSe", "space_group": "P6_3mc", "share_of_atoms": 0.21, "formation_energy_eV_per_atom": -0.726, "structure_is_from": "the Materials Project"}, {"formula": "C", "share_of_atoms": 0.105}], "energy_above_that_mixture_meV_per_atom": 54}, "measured": ["Measured at an unlisted temperature: a = 20.666 Å, b = 6.890 Å and c = 6.751 Å (Huang et al., Journal of the American Chemical Society, 2003; COD 4113797). The relaxed volume is 1.0% smaller. In the measured cell, the relaxed fractional coordinates put every atom but H within 0.07 Å of its measured place, and every H within 0.19 Å. A measured place of H is often rough, above all where it was found with X-rays, which hardly see H and put it too near the atom that it is bonded to.", "Measured: volume 12.65 Å³/atom (diffraction)."], "structure": {"cell": {"a": 20.59, "b": 6.852, "c": 6.744}, "sites": [["N", "8b", 0.1224, 0.1885, 0], ["H", "4a", 0, 0.0124, 0], ["H", "4a", 0, 0.2047, 0.1745], ["H", "8b", 0.0605, 0.2254, 0.7596], ["H", "8b", 0.0599, 0.4166, 0.9327], ["H", "8b", 0.1258, 0.2182, 0.1482], ["H", "8b", 0.1276, 0.0409, 0.9844], ["Cd", "8b", 0.21, 0.3489, 0.8524], ["C", "4a", 0, 0.1719, 0.0152], ["C", "8b", 0.0605, 0.2573, 0.9187], ["Se", "8b", 0.1798, 0.2956, 0.4757]], "relaxed_in": "r²SCAN+rVV10", "before_relaxation": {"source": "a measured one from the Crystallography Open Database", "space_group": "Cmc2_1", "cell": {"a": 20.666, "b": 6.89, "c": 6.751}, "sites": [["N", "8b", 0.1252, 0.1858, 0], ["H", "4a", 0, 0.0366, 0.0101], ["H", "4a", 0, 0.2106, 0.1557], ["H", "8b", 0.0598, 0.2202, 0.7844], ["H", "8b", 0.0605, 0.3914, 0.9319], ["H", "8b", 0.127, 0.2063, 0.1318], ["H", "8b", 0.1296, 0.0576, 0.9788], ["Cd", "8b", 0.21, 0.3515, 0.846], ["C", "4a", 0, 0.176, 0.018], ["C", "8b", 0.0614, 0.2524, 0.923], ["Se", "8b", 0.181, 0.2944, 0.472]]}}, "notes_on_the_results": {"notes": ["DFT reaches this structure both by itself and after a learned potential has taken the relaxation's first steps. No distortion of lower symmetry was looked for, except any that an order of spins or orbitals brings, so the crystal may be unstable against one.", "Through its 1 N and 3 Se, Cd shares corners with 6 Cd (Cd–Se–Cd 93 to 99°). That count leaves out C.", "The formation energy is relative to N₂ molecules, H₂ molecules, hcp Cd, graphite and trigonal Se.", "The relaxed crystal is itself among the listed phases, and the Materials Project or the COD lists a sample in its space group.", "No moments survive from a start with parallel spins.", "The band gap is direct, at the zone-boundary point k = (1, 0, 0). Here k is in the reciprocal axes of the conventional cell."]}, "run_times": {"relaxation_and_ground_state": ["The learned potential PET-MAD, first guess at the structure, which DFT may not use (38 atoms): 13 s on 4 vCPUs (Intel Xeon).", "r²SCAN+rVV10 single point, 3 runs (38 atoms): from 16 s (24 k-points, spin-polarised) to 21 s (100 k-points) on 16 vCPUs (AMD EPYC), summing to 57 s.", "r²SCAN+rVV10 relaxation, 2 runs (38 atoms, 7 steps): 18 s (24 k-points) and 18 s (15 k-points) on 16 vCPUs (AMD EPYC).", "r²SCAN+rVV10 single point with band energies, 2 runs (38 atoms, 24 k-points): 11 s (bands at 9 k-points) and 23 s (bands at 47 k-points) on 16 vCPUs (AMD EPYC).", "Together these used 35 vCPU-minutes."]}}